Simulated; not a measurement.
{"reaction": "AlMe2Cl(AsH3) → AlMe2Cl + AsH3", "what": "Loss of AsH3 from (arsine)chlorodimethylaluminium as a neutral molecule, in the gas", "ligands": {"Me": "methyl", "AsH3": "arsine"}, "about": "Each species is calculated as one uncharged molecule in vacuum, in its lowest form found, whatever its form in a real solid, liquid or vapour. Molecules are chosen to fill series, and some have never been made.", "series": ["Loss of L from AlMe2ClL as a neutral molecule, in the gas"], "method": {"program": "The DFT code, in Gaussian basis sets, with all electrons and scalar relativity (X2C).", "structures": "Shapes, conformers and spins were searched with the learned potential OrbMol-v2. The lowest few of each spin were then relaxed in PBE0-D3(BJ), which also gave the harmonic vibrations. That used x2c-TZVPPall on C and H, and the energies' basis on other atoms.", "energies": "Single points on those structures, each with a search for lower electronic states, in x2c-TZVPPall (quadruple zeta from K on) with added diffuse functions, and with no counterpoise correction. Open shells are unrestricted, and so is a singlet where that lowers it. Each species has the spin that is lowest in ωB97M-V, which is the main method. ωB97M(2) is a double hybrid.", "CCSD(T)": "On restricted Hartree–Fock orbitals, in x2c-TZVPPall, plus MP2's change on going to x2c-QZVPPall with added diffuse functions. Hf to Hg instead have cc-pwCVTZ-PP and cc-pwCVQZ-PP, with core potentials. The valence is correlated, with any shells just under it, and the rest is frozen. It isn't extrapolated to a complete basis.", "thermal_terms": "An ideal gas at 1 bar, of rigid rotors with PBE0-D3(BJ)'s unscaled harmonic vibrations. The entropy of modes under about 100 cm⁻¹ is damped by Grimme's formula. Only one conformer counts, so entropies and free energies of floppy molecules are rough. All the methods share these terms, and the spin–orbit shift.", "charges_and_bond_orders": "Intrinsic charges and spin populations come from the DFT code's own form of intrinsic atomic orbitals, and bond orders are Wiberg–Mayer indices in similar orbitals.", "spin_orbit_coupling": "Only degenerate radicals' first-order lowering is counted, from their PBE0 orbitals, or for a free atom from the DFT code's built-in PBE atom."}, "check_against_measurements": "On 25 measured binding enthalpies of neutral ligands (mostly CO on transition metals, and amines and ethers on group 13), ωB97M-V is off by a mean of 13 kJ/mol (12%), and misses the marks that were set beforehand. Its changes between like molecules are 52% off, and 23 of the 27 clear ones have the right sign. The other methods' mean errors are PBE0-D3(BJ) 14% (a miss), r²SCAN-D4 17% (a miss), ωB97M(2) 27% (a miss), CCSD(T) 9.9% on 18. CCSD(T)'s leaves out 2 cases with a free Cu atom or opposed spins, withheld by a rule made after this check showed that such values can be far off.", "check_of_the_search": "Of 139 random reactions that were searched again, with 2.5 times the effort and other random starts, 0 of 263 species and 2 of 32 saddles came out over 4 kJ/mol lower. The largest fall in a barrier was 41 kJ/mol (13%). The reaction enthalpies moved by a mean of 0.1 kJ/mol (0.04%). That leaves out 1 whose repeat hadn't ended.", "products_less_reactants": {"enthalpy_at_298_K_kJ_per_mol": {"ωB97M-V": 34.9, "PBE0-D3(BJ)": 42.9, "r²SCAN-D4": 38.0, "ωB97M(2)": 36.1, "CCSD(T)": 35.8}, "agreement": "The 5 values agree on its sign. They span 8 kJ/mol, or 23% of ωB97M-V's.", "its_parts_kJ_per_mol": {"ωB97M-V electronic energy": 41.4, "spin–orbit shift": 0.0, "PBE0-D3(BJ) zero-point energy": -6.9, "heating to 298 K": 0.4}, "PBE0-D3(BJ)_entropy_at_298_K_J_per_mol_K": 139, "ωB97M-V_Gibbs_energy_at_1_bar_kJ_per_mol": {"298 K": -6, "500 K": -35, "700 K": -63}, "D3(BJ)_dispersion's_part_of_PBE0's_value_kJ_per_mol": 12.0}, "the_broken_bond_in_PBE0-D3(BJ)": {"ligand": "AsH3", "distances_Å": {"Al–As": 2.681}, "bond_order": 0.45, "relaxed_force_constant_N_per_m": 39, "ligand's_intrinsic_charge_e": 0.27, "ligand's_Bader_charge_e": 0.04, "electronic_energy_to_part_the_unrelaxed_fragments_kJ_per_mol": 65, "their_relaxation_afterwards_kJ_per_mol": {"the rest": -11, "the ligand": -5}}, "ceilings_on_the_rate": {"method": "A rough ceiling, as no path was searched: the equilibrium constant, times the rate at which the two products would rejoin if every collision of hard spheres 5 Å across did so, and at most kT/h. A barrier to rejoining, a change of spin or the need to line up makes the real rate lower, perhaps by powers of ten. It's the forward rate alone, in the high-pressure limit, so a small molecule at a reactor's pressure can be far slower, and a surface far faster. The rates aren't checked against measurements, and an error of 10 kJ/mol changes one 8-fold at 300 °C. The methods share their entropies, whose error can be tenfold too, and isn't in the spread.", "200 °C": {"log10_of_the_rate_per_s": {"ωB97M-V": 13.0, "PBE0-D3(BJ)": 12.4, "r²SCAN-D4": 12.9, "ωB97M(2)": 13.0, "CCSD(T)": 13.0}, "spread_across_methods_in_powers_of_ten": 0.6, "at the cap that kT/h sets": ["ωB97M-V", "ωB97M(2)", "CCSD(T)"]}, "300 °C": "In every method it's at the cap that kT/h sets, 10^13.1 per s, so the energies don't limit it.", "400 °C": "In every method it's at the cap that kT/h sets, 10^13.1 per s, so the energies don't limit it."}, "species": [{"species": "AlMe2Cl(AsH3)", "name": "(arsine)chlorodimethylaluminium", "formula": "C2H9AlAsCl", "spin": "singlet", "starts_relaxed": {"by the learned potential": 32, "by DFT, until clearly higher": 3}, "in_PBE0-D3(BJ)": {"bonds_to_the_centre": [{"ligand": "Me", "count": 2, "distances_Å": {"Al–C": 1.953}, "bond_order": 0.81, "relaxed_force_constant_N_per_m": 228, "ligand's_intrinsic_charge_e": -0.39}, {"ligand": "Cl", "count": 1, "distances_Å": {"Al–Cl": 2.152}, "bond_order": 0.83, "relaxed_force_constant_N_per_m": 191, "ligand's_intrinsic_charge_e": -0.43}, {"ligand": "AsH3", "count": 1, "distances_Å": {"Al–As": 2.681}, "bond_order": 0.45, "relaxed_force_constant_N_per_m": 39, "ligand's_intrinsic_charge_e": 0.27}], "angles_degrees": {"As–Al–C": [101], "As–Al–Cl": [91], "C–Al–C": [124], "C–Al–Cl": [115, 116]}, "centre's_charge_e": {"intrinsic": 0.96, "Bader": 2.32}, "dipole_moment_D": 3.99, "highest_filled_level_eV": -7.44, "orbital_gap_eV": 6.65, "zero_point_energy_kJ_per_mol": 254.2, "entropy_at_298_K_J_per_mol_K": 434, "strongest_harmonic_infrared_bands_[cm⁻¹,km/mol]": [[683, 168], [709, 78], [734, 116], [1218, 55], [2253, 90]], "atoms_Å": "Al 0.000 0.000 0.000; C 1.514 -0.982 0.745; H 2.458 -0.444 0.616; H 1.374 -1.128 1.821; H 1.627 -1.975 0.303; C -0.280 1.918 0.242; H -0.624 2.123 1.261; H 0.638 2.493 0.093; H -1.042 2.313 -0.435; Cl -1.782 -1.164 -0.322; As 0.584 -0.086 -2.616; H -0.468 0.430 -3.556; H 0.731 -1.447 -3.235; H 1.768 0.554 -3.294"}}, {"species": "AlMe2Cl", "name": "chlorodimethylaluminium (DMAC)", "formula": "C2H6AlCl", "spin": "singlet", "starts_relaxed": {"by the learned potential": 16, "by DFT, until clearly higher": 1}, "in_PBE0-D3(BJ)": {"bonds_to_the_centre": [{"ligand": "Me", "count": 2, "distances_Å": {"Al–C": 1.941}, "bond_order": 0.83, "relaxed_force_constant_N_per_m": 238, "ligand's_intrinsic_charge_e": -0.37}, {"ligand": "Cl", "count": 1, "distances_Å": {"Al–Cl": 2.114}, "bond_order": 0.94, "relaxed_force_constant_N_per_m": 235, "ligand's_intrinsic_charge_e": -0.39}], "angles_degrees": {"C–Al–C": [128], "C–Al–Cl": [116]}, "centre's_charge_e": {"intrinsic": 1.14, "Bader": 2.31}, "dipole_moment_D": 2.12, "highest_filled_level_eV": -7.92, "orbital_gap_eV": 7.22, "zero_point_energy_kJ_per_mol": 189.9, "entropy_at_298_K_J_per_mol_K": 350, "strongest_harmonic_infrared_bands_[cm⁻¹,km/mol]": [[454, 36], [693, 64], [722, 99], [748, 165], [1220, 48]], "atoms_Å": "Al 0.000 0.000 0.000; C -1.931 0.052 -0.186; H -2.400 -0.671 0.487; H -2.225 -0.234 -1.200; H -2.353 1.036 0.026; C 1.180 1.457 0.505; H 0.649 2.398 0.658; H 1.944 1.617 -0.261; H 1.714 1.215 1.428; Cl 0.928 -1.859 -0.391"}}, {"species": "AsH3", "name": "arsine", "formula": "H3As", "smiles": "[AsH3]", "spin": "singlet"}], "run_times": ["search over shapes, conformers and spins, with the learned potential OrbMol-v2, 3 runs (4 to 14 atoms): 18 to 81 s each on 4 vCPUs (AMD EPYC).", "PBE0-D3(BJ) relaxations and vibrations, in the DFT code (14 atoms): 134 s on 8 vCPUs (AMD EPYC).", "single points in four functionals, with PBE0's charges and bond orders, in the DFT code (14 atoms): 58 s on 8 vCPUs (AMD EPYC).", "PBE0-D3(BJ) relaxations and vibrations, in the DFT code, 2 runs (4 to 10 atoms): 24 to 25 s each on 4 vCPUs (AMD EPYC).", "single points in four functionals, with PBE0's charges and bond orders, in the DFT code, 2 runs (4 to 10 atoms): 11 to 35 s each on 4 vCPUs (AMD EPYC).", "CCSD(T) in a triple-zeta basis, and MP2 in a quadruple-zeta one, in the DFT code (14 atoms): 61 s on 16 vCPUs (AMD EPYC).", "CCSD(T) in a triple-zeta basis, and MP2 in a quadruple-zeta one, in the DFT code (10 atoms): 15 s on 8 vCPUs (AMD EPYC).", "CCSD(T) in a triple-zeta basis, and MP2 in a quadruple-zeta one, in the DFT code (4 atoms): 5 s on 4 vCPUs (AMD EPYC).", "PBE0-D3(BJ) single points of the two unrelaxed fragments, in the DFT code (10 atoms): 7 s on 4 vCPUs (AMD EPYC)."]}